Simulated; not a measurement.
{"fragment": "TaI2", "formula": "TaI2", "covered_by": "Al*, 24 in the cell, or 17.2 a nm²", "face": "Al₃Ta(110)", "about": "Part of a network of reactions for the thermal atomic layer deposition of Al3Ta on itself. The slab was cut from the crystal at rev-vdW-DF2's lattice (a = 3.846, c = 8.550 Å), and is 8.1 Å thick, with its lowest 57% of atoms held and Al outermost. In rev-vdW-DF2 it had the lowest surface energy of 23 endings of 9 low-index faces that aren't polar, each in its smallest cell, at chemical potentials midway between those of the film's equilibria with its two neighbouring solids. In rev-vdW-DF2's tests of this slab with Cl, CO and an adatom, a finer k-mesh than the energies' moved an energy of adsorption by up to 0.01 eV (0.7%), a wider cell (where the site was the same) by 0.01 eV (0.6%), and more held layers by 0.04 eV (2.3%), where the percentages are of those energies' mean size.", "method": "Plane-wave PAW DFT in our DFT code. rev-vdW-DF2 made the structures and vibrations, from starts that learned potentials proposed, and r²SCAN+rVV10, optB88-vdW and RPBE are single points on those structures. optB88-vdW is close kin to rev-vdW-DF2, so their agreement shows little. RPBE has no dispersion, so it binds large fragments too weakly, to the slab and to each other. A star marks what is adsorbed. Energies are electronic, with no zero-point energy unless they say so. PET-MAD ran with D3 dispersion. The slab is Al66Ta18, with its lowest 48 atoms held, in a cell of 1.40 nm² by 27.5 Å, with a dipole correction. Its k-mesh is 2×2 shifted for structures and 3×3 for energies, which are extrapolated from a Gaussian smearing of 0.2 eV. Each energy had a search for lower electronic states. rev-vdW-DF2's also tested for a magnet, and the other methods have spin only where it found one. In a bond or a structure the slab's atoms are marked (s) and the layer's (l), and z is from the slab's highest atom under the layer alone. Atoms count as bonded within 1.22 times the sum of their covalent radii plus 0.1 Å, and hollows of different stacking aren't told apart. Wavenumbers are with the slab held still, so by the reduced mass the stretch of a bond to one of its atoms is too low, by up to about half where that atom is much the lighter. The layer is held still too, so the stretch of a heavy atom's bond to one of its light atoms can be several times too low. The layer serves as the surface. Its atoms stay near their places in the lowest arrangement found in which all touch the slab, and none of the slab's moves by over about 1.8 Å. Each energy is taken against that layer alone. Whatever the equation names is added to the whole layer. Whether such a layer would form, or last at a process's temperature, isn't tested here.", "the_layer_alone_in_rev-vdW-DF2": {"copies_by_their_bonds": {"Al to 1 Al": 12, "Al to 5 Al": 6, "Al to 4 Al and 1 Ta": 6}, "contacts_of_bonding_length_between_copies": {"Al–Al": 72}}, "known_errors": ["Against 9 binding energies of H, O and small molecules on Ru, Rh and Ir, derived from measurements, the mean absolute error was 0.33 eV (29% of the mean size) in rev-vdW-DF2, 0.49 (43%) in r²SCAN+rVV10, 0.33 (29%) in optB88-vdW and 0.29 (25%) in RPBE. In rev-vdW-DF2, all of them were too strong. RPBE's error is mostly that of NH₃ and two alkanes, which it binds too weakly or not at all. In rev-vdW-DF2, 7 differences between them of over 0.2 eV (0.61 on average) were 25% off, and 100% had the right sign. So rev-vdW-DF2 missed our pass mark (0.2 eV and 25%, with differences under 50% off and 85% right in sign). Trends between faces are barely tested. No measured case had a halogen, a precursor or a large ligand, or was on Mo or a compound.", "In all 26 whole reactions that were checked against tabulated enthalpies (of metal halides, carbonyls and RuO₄), all four methods put the way from the gaseous precursor to the film too far uphill, by a mean 1.6 to 1.9 eV a molecule (47% to 57% of the mean size). Their spread doesn't show this error, and how it's shared among the steps is unknown.", "That check is of clean faces. Among spectators only two values were checked, water's binding among O on Ru and CO's barrier to burning among O on Rh (with 0.44 of a layer, against the measured 0.5), and the mean absolute error was 0.18 eV (20% of the mean size) in rev-vdW-DF2, 0.33 (37%) in r²SCAN+rVV10, 0.18 (21%) in optB88-vdW and 0.27 (30%) in RPBE. These are too few for a pass.", "A lower arrangement may exist. A fragment that is no step's reactant has seldom had such a start.", "Of 161 random states and tops on covered faces, a search twice as long from another seed found one lower by over 0.1 eV for 29 (18%), by 1.12 eV at most, and only a higher one for 25. It found one for 1 of the 2 that had none.", "In 14 random cases with no spin in the narrower cells, VASP's r²SCAN+rVV10 gave the saddles' heights over their two ends within 0.008 eV of this program's on average (1.0% of their mean size), and 0.04 eV at worst."], "search": "The learned potential PET-MAD relaxed 112 starts, and then 64 changes to the lowest. Another learned potential relaxed the lowest again, with more starts. DFT relaxed 5 of the proposed structures.", "reaction": "Ta(solid) + 2 HI(g) → TaI2* + H2(g)", "its_energy_eV": {"covered": {"rev-vdW-DF2": -2.11, "r²SCAN+rVV10": -2.15, "optB88-vdW": -2.42, "RPBE": -1.43, "range": "0.99 eV, 49% of their mean size (0.31 eV without RPBE)", "signs": "agree"}, "clean": {"rev-vdW-DF2": -2.52, "r²SCAN+rVV10": -2.59, "optB88-vdW": -2.68, "RPBE": -1.95}}, "rise_from_the_clean_face_eV": {"rev-vdW-DF2": 0.41, "r²SCAN+rVV10": 0.44, "optB88-vdW": 0.26, "RPBE": 0.52, "range": "0.26 eV, 64% of their mean size (0.18 eV without RPBE)", "signs": "agree"}, "in_rev-vdW-DF2": {"bonded": "Ta to 6 Al; I to 1 Al", "bonded_on_the_clean_face": "Ta to 4 Al and 1 Ta", "bonds_to_the_slab_Å": {"Ta1–Al(l)": [2.67, 2.69, 2.7, 2.71, 2.71, 2.86], "I3–Al(l)": [2.7]}, "own_bonds_Å": {"Ta1–I2": 2.69, "Ta1–I3": 3.04}, "bader_charge_e": -1.35, "bader_charges_e": {"Ta1": -0.28, "I2": -0.47, "I3": -0.59}, "work_function_eV": {"the_layer_alone": 4.35, "with_it": 4.74}, "structure_Å": "Ta1 0.00 0.00 3.98; I2 -0.42 0.98 6.46; I3 0.18 -2.79 5.17; Al(l) 1.12 2.19 2.85; Al(l) -1.74 1.70 2.81; Al(l) 1.24 -2.26 2.75; Al(l) 2.59 -0.01 3.29; Al(l) 0.08 -0.03 1.31; Al(l) -1.86 -1.54 2.74"}, "doubts": ["Some of these results are doubtful; see the notes after them."], "notes_on_the_results": {"doubts": ["TaI2* moves distant atoms of the slab or the layer by up to 0.67 Å, so its energy may include a change of the face itself.", "In rev-vdW-DF2 2 of 5 starts of TaI2* didn't stay as they were. The lowest of those moved an atom of the surface by 1.9 Å, 0.58 eV below the given state, which may be short-lived."]}, "run_times": ["a search for a fragment's layers with the learned potential PET-MAD (114 atoms): 2,377 s on 16 vCPUs (AMD EPYC).", "anneals by molecular dynamics, and relaxations with a learned potential, and not DFT (108 atoms): 143 s on one shared H100.", "relaxations with a learned potential, and not DFT, 2 runs (108 to 111 atoms): 1 to 8 s each on one shared H100.", "rev-vdW-DF2 relaxation of a slab in our DFT code, 7 runs (108 to 111 atoms): 69 to 529 s each on 16 vCPUs (AMD EPYC, Intel Xeon).", "rev-vdW-DF2 single point on a slab in our DFT code, with a search for lower electronic states, 5 runs (108 to 111 atoms): 64 to 701 s each on 16 vCPUs (AMD EPYC, Intel Xeon).", "a search for a fragment's poses with the learned potential PET-MAD (111 atoms): 522 s on 16 vCPUs (Intel Xeon).", "r²SCAN+rVV10 single point on a slab in our DFT code, with a search for lower electronic states, 2 runs (108 to 111 atoms): 146 to 314 s each on 16 vCPUs (AMD EPYC, Intel Xeon).", "optB88-vdW single point on a slab in our DFT code, with a search for lower electronic states, 2 runs (108 to 111 atoms): 74 to 86 s each on 16 vCPUs (Intel Xeon).", "RPBE single point on a slab in our DFT code, with a search for lower electronic states, 2 runs (108 to 111 atoms): 95 to 105 s each on 16 vCPUs (Intel Xeon).", "rev-vdW-DF2 force constants of an adsorbate by finite differences in our DFT code (111 atoms): 532 s on 16 vCPUs (Intel Xeon)."]}